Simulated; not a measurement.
{"film": "amorphous Ga₂O₃", "guest": "Zn", "charge": "+2", "method": "Plane-wave PAW DFT in our DFT code, at Γ, in fixed periodic cells with one added atom of the guest. Many starts were proposed by a learned potential, and r²SCAN found every structure here, with a cutoff of 330 eV, coarse grids and a held total spin. Energies are single points at those structures, with a free spin and the program's search for lower electronic states, in r²SCAN, r²SCAN+rVV10 and PBEsol at 570 eV, and in HSE06 and DD-PBE0 at 510 eV. (The cutoffs are smooth, and the program's warnings quote their upper ends, 10% higher.) Another method may prefer another site, spin or path than r²SCAN's. DD-PBE0 is PBE0 with 1/ε∞ of exact exchange, here 0.29. A full shell with a wide gap was tested for a magnetic state only in r²SCAN. There is no spin–orbit coupling, and no thermal or zero-point term. A cell's highest filled and lowest empty Kohn–Sham levels are given where they lie at the guest, shifted for its images, which can put them outside the gap.", "cells": "The film is modelled by 6 periodic cells, with no surface, which were chosen from 8 for a low energy and a wide gap. First the learned potential PET-MAD-S 1.6 quenched them from the melt at a median rate of about 50 K/ps, with springs to keep hot anions from pairing. r²SCAN, in an earlier build of our DFT code, then aged each by keeping whichever of over 100 local disturbances lowered it, and r²SCAN+rVV10 relaxed it to zero stress. This record uses 2 of them.", "check_against_measurements": "This film and charge haven't been checked. In the method's main check, which it missed, singly charged ions' barriers in SiO₂ and As₂Se₃ were about a quarter too low. Six looser comparisons were from 56% too low to 31% too high, and four disputed or doubtful measurements were missed by factors of 2 to 9.", "known_errors": "Cells' barriers scatter by a median 21% of their mean. A missed chain leaves a barrier too high, and a missed site too low. Searched twice as hard from another seed, 11 barriers under 2.8 eV moved by a mean of 7% (37% at worst). Higher ones are usually too high: 11 moved by a mean of 12% (39% at worst), mostly downwards. The RPA, at r²SCAN's structures, differed from 113 full shells' barriers by a mean of 4%, and VASP's r²SCAN from 14 barriers by 1%. In cells four times as large, 9 barriers at charge +1 moved by a mean of 1.4%, and 3 other saddles weren't found again. Real films have rarer and deeper traps, and other defects, than a few small cells do.", "film_alone": {"atoms_in_a_cell": {"Ga": 42, "O": 63}, "density_g_per_cm3": 5.33, "r²SCAN_permittivity_at_Γ_as_a_median_of_three_cells": {"static": 11.27, "optical": 3.47}, "gap_at_Γ_eV": {"r²SCAN": 2.6, "r²SCAN+rVV10": 2.55, "PBEsol": 1.95, "HSE06": 3.78, "DD-PBE0": 4.93}}, "definitions": "A cell's barrier is the highest top on the lowest chain of hops found that takes the guest from its lowest site to a site at least 10 Å away, and counts from the lowest site. The search, in r²SCAN, pulled the guest from the low sites in many directions, ran elastic bands between some of them, converged the saddles that mattered, and relaxed to both sides of each. The other methods were run only at the first site and r²SCAN's one or two highest tops, so they can miss their own highest. It's that atom's own barrier, with no field and no other defect. The charge is the whole cell's, and the barrier has no correction for its images. The film's strain energy is that of its atoms as they stand, with the guest taken away, over the untouched film. Its lasting change compares the last site with the first, each emptied and relaxed. Two of the film's atoms count as bonded up to 0.33 Å over their covalent radii's sum, unless both are Si, Ge, B or P and they share two or more N, O or C neighbours. A bond is listed as broken or made only if their distance also changes by over 0.5 Å, and a metal's contacts with metals, Si or Ge aren't listed.", "this_charge's_mean_energy_over_the_stablest_at_mid-gap_eV": {"r²SCAN": 0.0, "HSE06": 0.0}, "mean_barrier_eV": {"r²SCAN": 2.68, "r²SCAN+rVV10": 2.67, "PBEsol": 2.5, "HSE06": 2.79, "DD-PBE0": 2.84}, "methods_spread_percent_of_r²SCAN's": 13, "methods_agree_on_the_cells'_order": true, "rates": {"about": "log₁₀ of the rate a second of such a move, from each method's mean barrier, with an assumed prefactor of 10¹³ a second, no field, and the film and the charge unchanged. An error of 0.2 eV is 1.5 powers of ten at 400 °C.", "100 °C": {"r²SCAN": -23.2, "r²SCAN+rVV10": -23.1, "PBEsol": -20.8, "HSE06": -24.7, "DD-PBE0": -25.4, "r²SCAN's_slowest_and_fastest_cells": [-29.7, -16.7]}, "400 °C": {"r²SCAN": -7.1, "r²SCAN+rVV10": -7.0, "PBEsol": -5.7, "HSE06": -7.9, "DD-PBE0": -8.3, "r²SCAN's_slowest_and_fastest_cells": [-10.7, -3.5]}}, "by_cell": {"cell 1": {"search": "20 paths that a learned potential proposed, 264 pulls and 6 bands met 121 sites and 68 converged saddles, in 10,059 force calls, of which the last 4,792 gained little or nothing.", "barrier_eV": {"r²SCAN": 3.16, "r²SCAN+rVV10": 3.15, "PBEsol": 3.02, "HSE06": 3.31, "DD-PBE0": 3.37}, "r²SCAN": {"lowest_site": {"film's_bonds_changed": {"broken": {"Ga–O": 2}, "made": {"Ga–O": 2}}, "neighbours_Å": "O 1.91, O 2.00, O 2.03, O 2.09", "guest's_Bader_charge_e": 1.33, "cell's_moment_μB": 0, "film's_strain_energy_eV": 2.21, "atoms_within_3.6_Å_of_the_guest_xyz": "O -0.14 -0.03 -1.90; O 1.85 0.49 0.59; O -0.09 -1.61 1.23; O -0.60 1.20 1.60; Ga 1.82 -1.04 1.78; Ga 1.34 1.83 1.77; O -1.02 -2.75 -1.05; Ga -1.70 -0.58 -2.75; Ga 1.44 -0.49 -2.97; Ga -2.42 1.58 1.75; O 0.34 2.90 -1.71; Ga -0.61 0.18 3.33; O 1.34 0.29 3.10; Ga -2.01 -2.07 1.98; Ga -0.10 -3.46 0.54; O -3.39 0.96 0.23"}, "highest_top": {"distance_from_the_lowest_site_Å": 7.3, "film's_bonds_changed_since_then": {"broken": {"Ga–O": 7}, "made": {"Ga–O": 4}}, "neighbours_Å": "O 1.89, O 1.91, O 1.99, O 2.20", "guest's_Bader_charge_e": 1.26, "cell's_moment_μB": 0, "film's_strain_energy_eV": 4.42, "atoms_within_3.6_Å_of_the_guest_xyz": "O 1.50 0.64 -0.96; O -0.76 -1.15 1.32; O -0.85 1.80 0.10; O -1.29 -0.77 -1.60; O 0.55 -2.42 -0.54; Ga -1.29 -2.27 -0.16; Ga 0.52 2.36 -1.06; Ga 0.95 -1.51 2.02; Ga 0.05 -0.25 -2.81; O 2.47 -0.65 1.30; Ga -2.43 1.33 0.83; Ga 2.78 1.17 0.43; O -0.08 1.54 -2.76; O -3.38 -0.11 0.19; O 1.86 2.88 0.24; O -1.97 1.42 2.63"}, "hops": [{"top_eV": 3.11, "neighbours_at_the_top_Å": "O 1.83, O 1.86, O 1.87", "next_site_eV": 2.09, "neighbours_there_Å": "O 1.94, O 1.96, O 1.99, O 2.02, O 2.07, Ga 2.42", "guest_moves_Å": 5.7, "film's_largest_move_Å": 0.8, "lesser_sites_passed": 6}, {"top_eV": 3.16, "neighbours_at_the_top_Å": "O 1.89, O 1.91, O 1.99, O 2.20", "next_site_eV": 1.76, "neighbours_there_Å": "O 1.80, O 1.81, O 2.05", "guest_moves_Å": 3.7, "film's_largest_move_Å": 1.4, "lesser_sites_passed": 5}, {"top_eV": 2.52, "neighbours_at_the_top_Å": "O 1.87, O 1.92, O 1.94", "neighbours_there_Å": "O 1.86, O 1.90, O 2.27", "guest_moves_Å": 2.4, "film's_largest_move_Å": 1.6}, {"top_eV": 1.87, "neighbours_at_the_top_Å": "O 2.07, O 2.10, O 2.31, O 2.32, O 2.46", "next_site_eV": 1.14, "neighbours_there_Å": "O 1.97, O 2.02, O 2.19, O 2.23, O 2.42, O 2.44", "guest_moves_Å": 2.3, "film's_largest_move_Å": 1.2}, {"top_eV": 1.66, "neighbours_at_the_top_Å": "O 2.01, O 2.09, O 2.16, O 2.18, O 2.31", "next_site_eV": 1.1, "neighbours_there_Å": "O 1.85, O 1.90, O 2.14", "guest_moves_Å": 1.8, "film's_largest_move_Å": 1.4, "lesser_sites_passed": 1}, {"top_eV": 1.56, "neighbours_at_the_top_Å": "O 1.88, O 1.98, O 2.34, O 2.47", "next_site_eV": 1.21, "neighbours_there_Å": "O 1.85, O 2.04, O 2.12, O 2.20", "guest_moves_Å": 1.9, "film's_largest_move_Å": 0.5}], "film's_bonds_changed_at_the_end": "none", "lasting_change_in_the_film_eV": 0.0}}, "cell 2": {"search": "237 pulls and 11 bands met 95 sites and 19 converged saddles, in 8,301 force calls, of which the last 4,183 gained little or nothing.", "barrier_eV": {"r²SCAN": 2.2, "r²SCAN+rVV10": 2.2, "PBEsol": 1.98, "HSE06": 2.27, "DD-PBE0": 2.31}, "r²SCAN": {"lowest_site": {"film's_bonds_changed": {"broken": {"Ga–O": 6}, "made": {"Ga–O": 5}}, "neighbours_Å": "O 1.93, O 1.97, O 2.01, O 2.08", "guest's_Bader_charge_e": 1.34, "cell's_moment_μB": 0, "film's_strain_energy_eV": 2.29, "atoms_within_3.6_Å_of_the_guest_xyz": "O 1.43 0.30 -1.26; O 0.18 -1.69 0.98; O 0.49 0.92 1.72; O -1.71 1.18 0.06; Ga -1.20 1.40 2.01; O -2.42 -1.60 0.05; Ga 2.87 -0.40 -0.17; O 0.52 2.88 -0.17; O -2.03 -0.27 2.33; Ga -1.59 -2.07 1.73; Ga 1.32 2.25 -1.76; O -0.29 -2.80 -1.55; Ga -3.23 0.04 0.22; O 2.63 -0.86 1.71; Ga -1.37 2.86 -0.80; Ga 2.23 0.99 2.24; Ga 0.80 -3.24 0.00; Ga 1.23 -1.79 2.68; O 2.52 -2.45 -0.36; O -0.47 2.52 -2.45"}, "highest_top": {"distance_from_the_lowest_site_Å": 1.8, "film's_bonds_changed_since_then": {"broken": {"Ga–O": 4}, "made": {"Ga–O": 3}}, "neighbours_Å": "O 1.83, O 1.90, O 1.93, O 2.42", "guest's_Bader_charge_e": 1.3, "cell's_moment_μB": 0, "film's_strain_energy_eV": 3.95, "atoms_within_3.6_Å_of_the_guest_xyz": "O 0.54 1.72 0.30; O 0.62 -1.65 -0.73; O -1.87 -0.36 0.33; O 1.38 -0.46 1.94; Ga -1.34 -2.27 -0.12; O -1.55 1.48 -1.71; Ga -1.02 2.56 -0.24; Ga 2.42 1.20 0.65; Ga 1.96 -1.81 0.77; O -0.38 -2.51 1.47; O 3.02 -0.55 -0.30; Ga -2.85 0.07 -1.42; O -2.17 -1.68 -1.73; Ga -3.14 -0.01 1.61"}, "hops": [{"neighbours_at_the_top_Å": "O 1.94, O 1.98, O 2.02, O 2.19", "neighbours_there_Å": "O 1.97, O 2.01, O 2.03, O 2.08", "guest_moves_Å": 0.1, "film's_largest_move_Å": 1.4, "lesser_sites_passed": 4}, {"neighbours_at_the_top_Å": "O 1.83, O 1.90, O 1.93, O 2.42", "neighbours_there_Å": "O 1.95, O 1.98, O 2.01, O 2.14, O 2.44", "guest_moves_Å": 4.5, "film's_largest_move_Å": 1.0, "lesser_sites_passed": 2}, {"neighbours_at_the_top_Å": "O 1.93, O 1.94, O 1.97", "neighbours_there_Å": "O 1.96, O 1.98, O 2.00, O 2.17, O 2.43", "guest_moves_Å": 2.7, "film's_largest_move_Å": 1.4, "lesser_sites_passed": 1}, {"top_is": "the highest point of a pull or a band, as no saddle converged", "neighbours_at_the_top_Å": "O 1.90, O 1.97, O 2.16, O 2.38", "neighbours_there_Å": "O 1.92, O 1.95, O 1.99, O 2.05", "guest_moves_Å": 1.6, "film's_largest_move_Å": 1.1, "lesser_sites_passed": 1}, {"neighbours_at_the_top_Å": "O 1.82, O 1.84, O 2.26, O 2.46", "neighbours_there_Å": "O 1.86, O 1.91, O 2.04, O 2.11", "guest_moves_Å": 1.8, "film's_largest_move_Å": 0.4}, {"neighbours_at_the_top_Å": "O 1.86, O 1.95, O 1.98", "neighbours_there_Å": "O 1.93, O 2.00, O 2.06, O 2.08", "guest_moves_Å": 2.7, "film's_largest_move_Å": 0.5}], "film's_bonds_changed_at_the_end": {"broken": {"Ga–O": 6}, "made": {"Ga–O": 7}}, "lasting_change_in_the_film_eV": -0.37}}}, "run_times": ["further relaxations at one charge, in r²SCAN at the searches' cutoff, in our DFT code, 2 runs (106 atoms): 1,005 to 1,014 s each on 8 vCPUs (Intel Xeon).", "a stretch of the search for hops, in r²SCAN at the searches' cutoff, in our DFT code, 6 runs (106 atoms): 427 to 7,463 s each on 16 vCPUs (AMD EPYC, AMD EPYC 9755, Intel Xeon).", "searches for saddles and their ends with a learned potential, and not DFT, 2 runs (106 atoms): 342 to 432 s each on one shared H100.", "saddles from proposed paths, in r²SCAN at the searches' cutoff, in our DFT code (106 atoms): 13,268 s on 8 vCPUs (Intel Xeon).", "bands that could complete a lower chain, in r²SCAN at the searches' cutoff, in our DFT code, 2 runs (106 atoms): 27 to 58 s each on one H100.", "single points in r²SCAN, with the search for lower states, in our DFT code, 8 runs (105 to 106 atoms): 51 to 658 s each on 8 vCPUs (AMD EPYC, AMD EPYC 9755, Intel Xeon).", "single points in r²SCAN, then r²SCAN+rVV10, then PBEsol, with the search for lower states, in our DFT code, 5 runs (106 atoms): 77 to 210 s each on 8 vCPUs (AMD EPYC, AMD EPYC 9755, Intel Xeon).", "single points in HSE06, then DD-PBE0, with the search for lower states, in our DFT code, 5 runs (106 atoms): 14 to 18 s each on one H100.", "relaxations of the film with the guest taken out, in r²SCAN at the searches' cutoff, in our DFT code, 2 runs (105 atoms): 148 to 465 s each on 4 vCPUs (AMD EPYC 9755, Intel Xeon)."]}